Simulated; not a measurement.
{"material": "amorphous SiO₂/largely crystalline HfO₂ with an oxide layer of 75% Lu and 25% W", "family": "dipole layers between amorphous silica and largely crystalline hafnia", "design": {"dopant": "W", "codopant": "Lu", "share": 75}, "added_cations_1e14_per_cm2": {"Lu": 5.44, "W": 1.81}, "method": "Learned potentials made this structure. NEP89 quenched the two films, and PET-MAD relaxed them, and then, with every mass set to 25 u, melted the middle of the stack at 5000 K, held it at 3200 K for 4.5 ps, cooled it to 1400 K in 9 ps and then to 100 K, and relaxed it. r²SCAN at 500 eV (PAW, Γ point, dipole correction) then relaxed it for up to 12 steps, towards 0.12 eV/Å. Atoms tagged 0 stayed where the potentials put them, and those tagged 2 moved as one body. The undoped stacks' and crystalline oxides' values were calculated beforehand in the DFT code, with the same PAW files. A threshold shift is the vacuum step of a blank, which is the same stack with a layer of HfO₂, less this stack's.", "check_against_measurements": "This method missed its check: for six elements, differences between mean shifts were 0.32 V off, where 0.25 was allowed and predicting no change gives 0.44. That supports a large change's direction, and not its size. The other quantities are unchecked. No measured shift was compared for Lu. No measured shift was compared for W.", "limits": "There is no silicon channel, gate metal or fixed charge, and the layer was put at the interface by hand. The potentials have no explicit long-range electrostatics. PET-MAD's energies favour large dipoles more than r²SCAN's do, so it probably exaggerates differences between layers. The slab's free faces can set its gap. The melt's height is fixed by an assumed volume for each oxide, which the added thickness mostly repeats.", "note": "This is one small glass. Its step scatters from glass to glass by 0.6 to 1.2 V, depending on the layer, so only the mean of many is a prediction. A state's shares are as the DFT code divides it among the atoms, and another division would give other shares.", "zero_of_the_shifts": "The blank only adds HfO₂ to HfO₂, which should shift nothing, yet its vacuum step lies 0.26 ± 0.05 V from that of the stack with no layer, for an unknown cause. So the zero of these shifts is unsure by about that much, and those from the blank were mostly more negative than the measured ones. This layer's mean shift is negative from the blank and positive from the stack with no layer, so the calculation doesn't show which way it moves a threshold.", "threshold_shift_of_all_cells_V": {"mean": -0.104, "standard_error": 0.07, "cells": 127, "mean_from_the_stack_with_no_layer": 0.164}, "r2SCAN": {"vacuum_step_hafnia_less_silica_eV": -1.593, "slab_gap_eV": 3.064, "highest_filled_state_shares": {"Si": 0.02, "O": 0.94, "Hf": 0.01, "W": 0.0, "Lu": 0.03}, "lowest_empty_state_shares": {"Si": 0.01, "O": 0.39, "Hf": 0.02, "W": 0.57, "Lu": 0.02}, "threshold_shift_V": 0.22, "largest_force_left_eV_per_angstrom": 0.096, "dopants": {"Lu": {"effective_coordination_number": 5.23, "oxygen_bond_angstrom": 2.204, "share_of_its_oxygens_on_Si": 0.19, "share_of_its_oxygens_on_Hf": 0.77}, "W": {"effective_coordination_number": 5.12, "oxygen_bond_angstrom": 1.872, "share_of_its_oxygens_on_Si": 0.36, "share_of_its_oxygens_on_Hf": 0.36}}, "Si_O_Si_bridges": 43, "oxygens_on_one_Si": 10, "O_O_bonds": 0}, "structure_from_the_learned_potentials": {"cell_angstrom": [10.5, 10.5, 29.0], "elements": "Si Si Si O Si O Si O O O O Si Si Si Si O O Si O Si Si O O Si O Si O O Si O O Si O Si O Si Si O Si Si Si O O O O O O O O Si O O O O Si O O O O O O O O O O O O O O O O O O Hf Hf O O O O O O O O O Hf O O O O O O O O Hf O O O Hf O Hf O O Hf O Hf Hf Hf O O O Hf O O Hf Hf O O Hf O O Hf Hf O O O Hf Hf O O Hf Hf O Hf O O O O Hf Hf O O Hf O O O O O O W O O O Lu O O O Lu O W O O Lu Lu O O Lu Lu", "tags": "10111100011101110101110110100110100001000111000001010100100100000101011121111211211122212221211122121122112222222211222211212111121121211212122111111111111111111111111", "positions_angstrom": [[0.33, 6.631, 13.136], [4.583, 10.281, 6.004], [4.538, 6.094, 10.347], [9.185, 6.695, 13.03], [8.386, 7.519, 11.869], [8.426, 3.811, 9.944], [7.96, 3.932, 8.389], [3.571, 0.845, 5.246], [2.392, 4.998, 7.508], [2.645, 4.077, 13.696], [5.721, 6.858, 9.533], [6.939, 4.724, 14.604], [2.43, 1.911, 5.763], [2.888, 1.483, 11.377], [5.164, 2.965, 10.31], [2.91, 0.928, 9.823], [4.439, 0.126, 7.606], [1.37, 3.821, 12.812], [9.932, 1.533, 7.262], [8.999, 2.827, 13.638], [8.168, 2.356, 10.644], [4.316, 6.736, 11.815], [4.771, 2.489, 8.784], [0.03, 9.194, 11.541], [5.058, 4.565, 10.421], [3.667, 1.329, 8.408], [3.148, 6.302, 9.585], [2.744, 3.464, 5.334], [8.448, 7.494, 6.56], [8.352, 4.249, 13.967], [0.503, 0.152, 11.893], [3.612, 7.319, 6.291], [0.689, 5.198, 12.345], [7.721, 10.218, 5.822], [0.664, 5.128, 5.642], [2.115, 6.365, 8.339], [6.062, 6.389, 8.029], [8.769, 2.317, 12.126], [2.249, 4.91, 5.883], [8.604, 1.15, 8.116], [9.87, 1.815, 5.658], [1.652, 2.591, 11.737], [8.857, 6.994, 10.374], [0.676, 6.424, 9.058], [9.361, 3.34, 5.321], [0.924, 1.578, 5.193], [7.606, 2.42, 7.931], [9.434, 7.773, 7.838], [8.337, 8.736, 5.52], [10.001, 7.506, 9.312], [4.711, 6.505, 7.169], [4.204, 2.412, 11.469], [7.852, 10.403, 7.435], [6.564, 2.274, 10.711], [9.651, 4.77, 6.064], [9.295, 4.494, 7.637], [0.087, 8.886, 9.934], [6.132, 10.405, 5.477], [3.072, 6.178, 5.234], [7.282, 5.549, 15.979], [4.128, 8.732, 5.704], [7.008, 7.414, 7.254], [8.808, 6.131, 5.73], [6.715, 4.896, 8.019], [2.352, 7.602, 7.3], [6.112, 5.558, 13.556], [8.712, 0.802, 5.079], [0.828, 7.936, 12.26], [2.51, 1.845, 7.39], [8.804, 1.136, 9.736], [6.02, 3.445, 15.062], [0.18, 2.913, 13.732], [8.667, 1.608, 23.848], [1.424, 6.872, 19.82], [6.516, 10.317, 20.022], [3.199, 8.987, 16.41], [4.142, 6.833, 14.606], [8.637, 3.359, 21.893], [5.195, 8.481, 20.191], [3.284, 4.857, 16.577], [0.983, 8.594, 23.921], [6.291, 0.296, 14.982], [7.664, 5.046, 20.01], [7.985, 6.818, 18.21], [4.792, 5.096, 22.378], [8.671, 8.601, 23.857], [8.634, 10.348, 21.901], [5.646, 6.244, 18.042], [5.912, 3.35, 22.081], [3.422, 1.601, 23.86], [8.64, 6.858, 21.892], [5.159, 1.66, 20.304], [0.667, 6.853, 22.092], [4.173, 1.658, 18.483], [2.992, 6.943, 18.204], [10.446, 5.142, 20.269], [3.423, 8.592, 23.848], [7.381, 6.85, 23.474], [0.328, 1.599, 20.265], [10.047, 5.105, 22.379], [10.464, 10.312, 14.678], [2.42, 8.621, 19.915], [7.376, 3.354, 23.474], [3.388, 6.83, 21.9], [6.518, 6.729, 19.802], [1.177, 10.229, 19.901], [10.047, 8.6, 22.391], [3.382, 10.353, 21.903], [3.383, 3.341, 21.894], [3.421, 5.088, 23.854], [10.048, 1.602, 22.386], [0.981, 1.602, 23.916], [0.978, 5.102, 23.912], [7.379, 10.352, 23.482], [3.833, 8.893, 18.349], [7.735, 8.8, 19.628], [0.66, 3.352, 22.095], [2.132, 10.348, 23.491], [6.232, 8.598, 23.905], [0.661, 10.349, 22.108], [6.692, 3.302, 19.774], [3.935, 5.011, 18.49], [6.226, 5.101, 23.903], [10.427, 8.54, 20.293], [8.668, 5.109, 23.845], [1.214, 3.496, 19.886], [6.727, 1.796, 16.139], [5.33, 3.397, 18.309], [2.606, 1.444, 14.962], [2.131, 6.844, 23.485], [9.342, 8.457, 18.455], [0.157, 6.905, 18.229], [4.791, 1.602, 22.384], [7.892, 3.266, 18.026], [6.229, 1.607, 23.907], [4.674, 1.616, 16.508], [5.346, 10.428, 18.444], [4.799, 8.596, 22.381], [1.129, 0.926, 13.656], [5.907, 10.351, 22.097], [8.112, 0.606, 16.968], [2.131, 3.348, 23.482], [5.913, 6.846, 22.083], [5.147, 5.167, 20.276], [0.93, 6.662, 14.614], [6.723, 7.816, 14.83], [0.079, 3.395, 18.28], [8.449, 8.449, 16.539], [5.277, 7.331, 13.287], [10.407, 10.187, 18.342], [2.433, 5.166, 19.911], [5.632, 8.447, 17.121], [9.301, 1.637, 18.39], [2.924, 0.457, 12.618], [8.415, 1.809, 14.723], [4.827, 9.04, 13.398], [2.533, 6.856, 15.948], [7.693, 1.449, 19.841], [6.886, 7.335, 16.577], [6.818, 7.584, 12.115], [2.735, 0.225, 18.686], [8.424, 10.03, 15.021], [9.171, 5.016, 18.472], [8.951, 9.057, 12.042], [2.794, 3.06, 18.727], [4.126, 10.38, 14.992], [3.745, 3.312, 15.238]]}, "structure_after_r2SCAN": {"cell_angstrom": [10.5, 10.5, 29.0], "elements": "Si Si Si O Si O Si O O O O Si Si Si Si O O Si O Si Si O O Si O Si O O Si O O Si O Si O Si Si O Si Si Si O O O O O O O O Si O O O O Si O O O O O O O O O O O O O O O O O O Hf Hf O O O O O O O O O Hf O O O O O O O O Hf O O O Hf O Hf O O Hf O Hf Hf Hf O O O Hf O O Hf Hf O O Hf O O Hf Hf O O O Hf Hf O O Hf Hf O Hf O O O O Hf Hf O O Hf O O O O O O W O O O Lu O O O Lu O W O O Lu Lu O O Lu Lu", "tags": "10111100011101110101110110100110100001000111000001010100100100000101011121111211211122212221211122121122112222222211222211212111121121211212122111111111111111111111111", "positions_angstrom": [[0.442, 6.424, 13.078], [4.583, 10.281, 6.004], [4.535, 6.027, 10.33], [9.291, 6.475, 12.987], [8.474, 7.348, 11.878], [8.441, 3.809, 9.934], [7.96, 3.932, 8.389], [3.571, 0.845, 5.246], [2.392, 4.998, 7.508], [2.746, 3.857, 13.669], [5.708, 6.825, 9.538], [7.031, 4.42, 14.414], [2.43, 1.911, 5.763], [2.967, 1.357, 11.358], [5.193, 2.911, 10.313], [2.964, 0.835, 9.804], [4.439, 0.126, 7.606], [1.482, 3.627, 12.763], [9.932, 1.533, 7.262], [9.166, 2.616, 13.559], [8.21, 2.342, 10.604], [4.345, 6.562, 11.844], [4.771, 2.489, 8.784], [0.108, 9.05, 11.581], [5.054, 4.504, 10.4], [3.667, 1.329, 8.408], [3.143, 6.289, 9.592], [2.744, 3.464, 5.334], [8.448, 7.494, 6.56], [8.549, 4.015, 14.005], [0.58, 0.004, 11.937], [3.612, 7.319, 6.291], [0.795, 4.999, 12.293], [7.721, 10.218, 5.822], [0.664, 5.128, 5.642], [2.115, 6.365, 8.339], [6.062, 6.389, 8.029], [8.917, 2.266, 12.025], [2.249, 4.91, 5.883], [8.604, 1.15, 8.116], [9.87, 1.815, 5.658], [1.735, 2.454, 11.651], [8.893, 6.916, 10.356], [0.675, 6.393, 9.041], [9.361, 3.34, 5.321], [0.924, 1.578, 5.193], [7.606, 2.42, 7.931], [9.434, 7.773, 7.838], [8.337, 8.736, 5.52], [10.008, 7.47, 9.297], [4.711, 6.505, 7.169], [4.274, 2.295, 11.473], [7.852, 10.403, 7.435], [6.612, 2.252, 10.709], [9.651, 4.77, 6.064], [9.295, 4.494, 7.637], [0.079, 8.83, 9.967], [6.132, 10.405, 5.477], [3.072, 6.178, 5.234], [7.234, 5.237, 15.813], [4.128, 8.732, 5.704], [7.008, 7.414, 7.254], [8.808, 6.131, 5.73], [6.715, 4.896, 8.019], [2.352, 7.602, 7.3], [6.303, 5.248, 13.289], [8.712, 0.802, 5.079], [0.907, 7.75, 12.213], [2.51, 1.845, 7.39], [8.826, 1.107, 9.717], [6.174, 3.091, 14.82], [0.329, 2.699, 13.71], [9.011, 1.238, 23.648], [1.709, 6.515, 19.625], [6.833, 9.965, 19.816], [3.393, 8.649, 16.318], [4.469, 6.444, 14.669], [8.981, 2.989, 21.694], [5.512, 8.13, 20.016], [3.469, 4.511, 16.486], [1.326, 8.224, 23.722], [6.47, -0.042, 14.797], [7.981, 4.687, 19.796], [8.255, 6.46, 17.979], [5.135, 4.726, 22.178], [9.014, 8.23, 23.658], [8.978, 9.977, 21.702], [5.891, 5.955, 17.915], [6.255, 2.98, 21.882], [3.765, 1.231, 23.66], [8.984, 6.488, 21.692], [5.495, 1.312, 20.113], [1.011, 6.483, 21.893], [4.464, 1.31, 18.321], [3.266, 6.592, 18.088], [10.732, 4.785, 20.06], [3.766, 8.221, 23.648], [7.725, 6.479, 23.274], [0.601, 1.236, 20.062], [10.391, 4.734, 22.179], [10.66, 9.989, 14.657], [2.69, 8.274, 19.774], [7.719, 2.984, 23.274], [3.732, 6.46, 21.7], [6.832, 6.378, 19.627], [1.436, 9.867, 19.692], [10.391, 8.229, 22.191], [3.725, 9.983, 21.703], [3.726, 2.971, 21.694], [3.764, 4.717, 23.654], [10.392, 1.232, 22.186], [1.324, 1.232, 23.716], [1.322, 4.732, 23.712], [7.722, 9.981, 23.282], [4.108, 8.547, 18.221], [8.034, 8.437, 19.408], [1.003, 2.982, 21.896], [2.476, 9.978, 23.292], [6.576, 8.227, 23.706], [1.004, 9.979, 21.908], [7.004, 2.952, 19.559], [4.215, 4.661, 18.357], [6.57, 4.73, 23.704], [10.701, 8.16, 20.077], [9.012, 4.738, 23.645], [1.485, 3.133, 19.684], [6.959, 1.45, 15.926], [5.624, 3.052, 18.112], [2.735, 1.176, 14.992], [2.474, 6.474, 23.285], [9.637, 8.094, 18.208], [0.458, 6.546, 17.992], [5.134, 1.231, 22.184], [8.187, 2.93, 17.798], [6.572, 1.237, 23.707], [4.908, 1.287, 16.348], [5.625, 10.083, 18.273], [5.142, 8.225, 22.182], [1.252, 0.713, 13.704], [6.25, 9.981, 21.898], [8.333, 0.26, 16.746], [2.475, 2.978, 23.283], [6.257, 6.476, 21.883], [5.473, 4.783, 20.097], [1.073, 6.431, 14.544], [6.984, 7.556, 14.645], [0.389, 3.036, 18.056], [8.69, 8.112, 16.336], [5.431, 7.062, 13.258], [10.689, 9.824, 18.118], [2.71, 4.802, 19.768], [5.857, 8.142, 16.929], [9.586, 1.271, 18.125], [3.026, 0.318, 12.591], [8.596, 1.475, 14.515], [4.856, 8.729, 13.386], [2.729, 6.522, 15.861], [8.018, 1.088, 19.615], [7.1, 7.013, 16.407], [6.898, 7.423, 12.052], [3.025, -0.118, 18.55], [8.579, 9.623, 14.74], [9.48, 4.66, 18.245], [9.049, 8.882, 12.186], [3.096, 2.704, 18.6], [4.277, 10.105, 14.928], [3.924, 3.003, 15.118]]}, "run_times": ["melt and quench of 2 cells with the learned potential PET-MAD, 64 runs (167 atoms): 3,317 to 6,830 s each on 4 vCPUs (AMD EPYC).", "r²SCAN relaxation, 128 runs (167 atoms): 148 to 882 s each on 16 vCPUs (AMD EPYC, Intel Xeon).", "HSE06 single point, 4 runs (167 atoms): 535 to 853 s each on 16 vCPUs (AMD EPYC, Intel Xeon)."]}